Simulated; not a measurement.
{"property": "core-level binding energies and their shifts (XPS)", "surface": "bare NiSi(010), in the setting Pnma, whose b is the shortest axis", "species": "ZnMe2 (dimethylzinc), after a reaction on the surface. It is split into CH3Zn (bonded to the surface's Ni and Si) and CH3 (bonded to the surface's Si). Within the adsorbate 1 Zn–C bond opened.", "structure_from": "r²SCAN+rVV10 in our DFT code relaxed it, after a search with a learned potential. That search was for the whole adsorbate and met this product on the way, so other products may lie lower, and the barrier to it wasn't calculated. In that functional it lies at -2.68 eV from the clean slab and the free adsorbate.", "series": ["Core levels of the products of the adsorption of ZnMe2 on bare silicides and aluminides, changing the compound"], "slab": "The slab was cut from the bulk crystal, with 5 atomic layers. The lowest 2 are held at the bulk's places. Here its cell has 40 Ni, 40 Si, Zn, 2 C and 6 H in all, on 1.13 nm², which makes 0.89 of the added species per nm². This five-layer slab takes a (1×2) distortion of up to 0.5 Å, which is calculated and not a measured one, and an adsorbate can change it. The clean face is metastable, as a rearranged form of a slab of 80 atoms lies about 0.1 eV lower in r²SCAN+rVV10.", "definition": "A binding energy is the energy that takes one electron out of that atom's core shell, with the other electrons relaxed and the nuclei held, as in the main line of an X-ray photoelectron spectrum (XPS). It counts from the Fermi level. For a shift from a gas, the clean face's work function is added. A shift is this line less the other, so that a positive one is a higher binding energy. Its initial-state part is the change in the depth of the shell's Kohn–Sham level without a hole, and its final-state part is the rest, which is negative where the hole is better screened. Satellites, multiplets and vibrations are left out.", "method": "Plane-wave PAW DFT in VASP 6.6.1, in r²SCAN, RPBE and PBEsol, all on that one structure, with a cutoff of 450 eV, real-space projectors, Gaussian smearing of 0.15 eV, a shifted 3×3 mesh, and the Coulomb kernel cut off across the vacuum. The PAW files are Ni, Si_GW, Zn, C and H. Each energy is the difference of two self-consistent total energies, with and without the hole (ΔSCF). The hole is spherical and has no spin, and the rest of the core is frozen. The runs have no spin. The electron goes to the Fermi level. Our own classical correction, for a charge and its mirror image with the calculated dipole, takes out the repulsion of the hole's periodic images. Charges are Bader's, from critic2, and count the hole's own. They're only a rough guide to a shift, since a hole makes its atom's basin swell, and the border between two atoms of one element moves easily. So a species' gain of Bader electrons overstates what the hole draws from the slab, most of all where its atom is bonded to the surface. A bond here is a distance within about 0.4 Å of the sum of two covalent radii.", "scale": "The calculation gives only differences, so each functional is made to match one measured line of each element, which no shift depends on: Zn 2p3/2 at 1021.8 eV from the Fermi level in zinc (as given by the X-Ray Data Booklet); C 1s at 290.84 eV in CH4 gas (as given by Wang and Chong, 2025); Ni 2p3/2 at 852.8 eV from the Fermi level in NiAl (as given by Hsu et al., 1988); Si 2p3/2 at 107.1 eV in SiH4 gas (our estimate from the 107.3 eV that Ozaki et al., 2016 give for Si 2p, which we take for the doublet's centre).", "known_errors": "Our lab check was on faces of metals, clean and with atoms or small molecules. r²SCAN missed 19 measured shifts of the substrate's own top atoms by 0.07 eV on average, or 20% of their mean size (RPBE by 0.06 eV and PBEsol by 0.06 eV), and by 0.1 at most, and had the right sign in 15 of the 15 of 0.2 eV or more. It missed 34 binding energies by 0.20 eV on average, or 0.05% (RPBE by 0.26 eV and PBEsol by 0.27 eV), and by 0.7 at most. In a change of those from one species or surface to another it missed by 0.29 eV, or 23% of the changes' mean size. That met our own marks. It had no case like this one, with such a species on this sort of substrate, so these values' errors may be larger. The scale of Zn and Ni is set in a metallic crystal, and carries over to other materials less well. On such scales r²SCAN's binding energies of gases were off from measurements by -0.1 to +0.1 eV for Sn, -1.2 to -0.3 eV for Ti, -1.1 to -0.3 eV for Cr, +0.3 to +0.4 eV for Fe and +0.2 to +0.9 eV for Co (at most 0.3%), and no other element was tested. A distance between such a line and another element's has that error too, and shifts between like compounds should be surer. On the molecules by which we chose the PAW files, r²SCAN's shifts differed on average from those of all-electron PySCF, whose whole core relaxes, by 0.14 eV for Zn (6%; 3 molecules; 0.29 eV in the final-state part alone), 0.05 eV for C (1%; 10 molecules; 0.03 eV in the final-state part alone), 0.08 eV for Ni (8%; 3 molecules; 0.23 eV in the final-state part alone) and 0.18 eV for Si (7%; 6 molecules; 0.11 eV in the final-state part alone). In tests on Al, Cu or Ru, a line moved by 0.02 eV on average and 0.07 at most with the holes twice as far apart, at the same coverage (6 holes, in PBEsol); by 0.01 eV on average and 0.02 at most with a finer k-mesh (6 holes, in PBEsol); by 0.04 eV on average and 0.14 at most with a cutoff of 600 eV and exact projectors (6 holes, in r²SCAN). At the top of a tall species the holes' distance moved one by 0.11 eV. No thicker slab of a metal was tested. No shift of a surface species from a free molecule was checked against measurements, and such a one also has the error of the face's vacuum level. The lines are for this coverage, and include the field of the species in the other cells. In three PBEsol tests outside metals, a quarter of the coverage moved a line by 0.14 to 0.37 eV, or 14 to 27% of the species' change to the vacuum level. A line also depends on its structure: bonds 0.02 Å shorter moved one molecule's Hf 4f by 0.22 eV.", "substrate": {"about": "Its own lines are of a hole in a supercell of 96 atoms of the bulk crystal, at the slab's calculated lattice. The scales' crystals have lattices of their own, so even a pure metal's line can differ a little from the one that sets its scale.", "binding_energy_eV": {"Ni 2p3/2": {"r²SCAN": 853.74, "RPBE": 853.68, "PBEsol": 853.66}, "Si 2p3/2": {"r²SCAN": 99.57, "RPBE": 99.68, "PBEsol": 99.77}}, "clean_face's_work_function_eV": {"r²SCAN": 4.72, "RPBE": 4.54, "PBEsol": 4.73}, "work_function_with_the_species_in_r²SCAN_eV": 4.49}, "lines": [{"line": "Zn 2p3/2", "atom": "Zn1", "which_is": "Zn in CH3Zn, bonded to C, and to 2 Si and 2 Ni of the surface", "atoms_like_it_with_itself": 1, "bond_lengths_ang": {"C": [2.05], "surface Si": [2.37, 2.57], "surface Ni": [2.45, 2.76]}, "height_over_the_clean_face's_outermost_heavy_atom_ang": 1.1, "binding_energy_eV": {"r²SCAN": 1021.25, "RPBE": 1021.26, "PBEsol": 1021.29}, "shifts": [{"from": "free ZnMe2's Zn bonded to 2 C", "eV": {"r²SCAN": -2.72, "RPBE": -2.76, "PBEsol": -2.64}, "initial-state_part_in_r²SCAN_eV": 0.87, "final-state_part_in_r²SCAN_eV": -3.59}], "in_r²SCAN": {"bader_charge_without_and_with_the_hole_e": [0.47, 0.76], "species'_gain_of_bader_electrons_with_the_hole": 0.75, "correction_for_the_hole's_images_already_included_eV": 0.0}}, {"line": "C 1s", "atom": "C2", "which_is": "C in CH3, bonded to 3 H, and to Si of the surface", "atoms_like_it_with_itself": 1, "bond_lengths_ang": {"H": [1.09, 1.09, 1.09], "surface Si": [1.89]}, "height_over_the_clean_face's_outermost_heavy_atom_ang": 1.9, "binding_energy_eV": {"r²SCAN": 283.5, "RPBE": 283.56, "PBEsol": 283.57}, "shifts": [{"from": "free ZnMe2's C bonded to 3 H and Zn", "eV": {"r²SCAN": -1.34, "RPBE": -1.45, "PBEsol": -1.38}, "initial-state_part_in_r²SCAN_eV": 1.0, "final-state_part_in_r²SCAN_eV": -2.34}], "in_r²SCAN": {"bader_charge_without_and_with_the_hole_e": [-0.7, -1.41], "species'_gain_of_bader_electrons_with_the_hole": 0.46, "correction_for_the_hole's_images_already_included_eV": -0.03}}, {"line": "C 1s", "atom": "C3", "which_is": "C in CH3Zn, bonded to 3 H and Zn, and to Ni of the surface", "atoms_like_it_with_itself": 1, "bond_lengths_ang": {"H": [1.09, 1.09, 1.1], "Zn": [2.05], "surface Ni": [2.27]}, "height_over_the_clean_face's_outermost_heavy_atom_ang": 2.3, "binding_energy_eV": {"r²SCAN": 283.26, "RPBE": 283.36, "PBEsol": 283.42}, "shifts": [{"from": "free ZnMe2's C bonded to 3 H and Zn", "eV": {"r²SCAN": -1.58, "RPBE": -1.65, "PBEsol": -1.54}, "initial-state_part_in_r²SCAN_eV": 1.28, "final-state_part_in_r²SCAN_eV": -2.86}], "in_r²SCAN": {"bader_charge_without_and_with_the_hole_e": [-0.4, -1.22], "species'_gain_of_bader_electrons_with_the_hole": 0.64, "correction_for_the_hole's_images_already_included_eV": -0.03}}, {"line": "Ni 2p3/2", "atom": "Ni4", "which_is": "surface Ni bonded to 4 Si, and to C and Zn of the species", "atoms_like_it_with_itself": 1, "bond_lengths_ang": {"Si": [2.25, 2.31, 2.34, 2.38], "species C": [2.27], "species Zn": [2.45]}, "height_over_the_clean_face's_outermost_heavy_atom_ang": 0.2, "binding_energy_eV": {"r²SCAN": 852.95, "RPBE": 852.92, "PBEsol": 852.92}, "shifts": [{"from": "the substrate's own line", "eV": {"r²SCAN": -0.79, "RPBE": -0.76, "PBEsol": -0.74}, "initial-state_part_in_r²SCAN_eV": -0.77, "final-state_part_in_r²SCAN_eV": -0.02}], "in_r²SCAN": {"bader_charge_without_and_with_the_hole_e": [-0.36, 0.01], "correction_for_the_hole's_images_already_included_eV": 0.0}}, {"line": "Si 2p3/2", "atom": "Si5", "which_is": "surface Si bonded to 4 Ni and Si, and to Zn of the species", "atoms_like_it_with_itself": 2, "bond_lengths_ang": {"Ni": [2.26, 2.4, 2.5, 2.53], "Si": [2.5], "species Zn": [2.37]}, "height_over_the_clean_face's_outermost_heavy_atom_ang": 0.2, "binding_energy_eV": {"r²SCAN": 98.86, "RPBE": 98.99, "PBEsol": 99.14}, "shifts": [{"from": "the substrate's own line", "eV": {"r²SCAN": -0.71, "RPBE": -0.69, "PBEsol": -0.62}, "initial-state_part_in_r²SCAN_eV": -0.53, "final-state_part_in_r²SCAN_eV": -0.18}], "in_r²SCAN": {"bader_charge_without_and_with_the_hole_e": [0.12, -0.6], "range_of_the_like_atoms'_initial-state_shifts_from_this_one_eV": [0.0, 0.06], "correction_for_the_hole's_images_already_included_eV": 0.0}}, {"line": "Ni 2p3/2", "atom": "Ni6", "which_is": "surface Ni bonded to 6 Si, and to Zn of the species", "atoms_like_it_with_itself": 1, "bond_lengths_ang": {"Si": [2.32, 2.34, 2.35, 2.45, 2.5, 2.5], "species Zn": [2.76]}, "height_over_the_clean_face's_outermost_heavy_atom_ang": -1.3, "binding_energy_eV": {"r²SCAN": 853.29, "RPBE": 853.24, "PBEsol": 853.24}, "shifts": [{"from": "the substrate's own line", "eV": {"r²SCAN": -0.45, "RPBE": -0.43, "PBEsol": -0.43}, "initial-state_part_in_r²SCAN_eV": -0.33, "final-state_part_in_r²SCAN_eV": -0.12}], "in_r²SCAN": {"bader_charge_without_and_with_the_hole_e": [-0.42, -0.04], "correction_for_the_hole's_images_already_included_eV": 0.0}}, {"line": "Si 2p3/2", "atom": "Si7", "which_is": "surface Si bonded to 4 Ni and Si, and to C of the species", "atoms_like_it_with_itself": 1, "bond_lengths_ang": {"Ni": [2.31, 2.41, 2.45, 2.47], "Si": [2.48], "species C": [1.89]}, "height_over_the_clean_face's_outermost_heavy_atom_ang": 0.2, "binding_energy_eV": {"r²SCAN": 99.35, "RPBE": 99.45, "PBEsol": 99.56}, "shifts": [{"from": "the substrate's own line", "eV": {"r²SCAN": -0.21, "RPBE": -0.22, "PBEsol": -0.2}, "initial-state_part_in_r²SCAN_eV": -0.33, "final-state_part_in_r²SCAN_eV": 0.12}], "in_r²SCAN": {"bader_charge_without_and_with_the_hole_e": [0.94, 0.03], "correction_for_the_hole's_images_already_included_eV": 0.0}}], "agreement_of_the_functionals": {"shifts_whose_sign_they_agree_on": 7, "shifts_whose_sign_they_disagree_on": 0, "their_mean_span": "0.07 eV, or 7% of the shifts' mean size"}, "clean_face's_top_atoms'_binding_energies_in_r²SCAN_eV": ["Si bonded to 4 Ni and Si, 0.0 Å deep: 98.99", "Ni bonded to 4 Si, 0.0 Å deep: 852.90", "Si bonded to 5 Ni, 0.0 Å deep: 99.49", "Ni bonded to 5 Si, 0.1 Å deep: 852.82", "Ni bonded to 6 Si, 1.4 Å deep: 853.49", "Si bonded to 6 Ni and Si, 1.7 Å deep: 99.35", "Ni bonded to 6 Si, 2.0 Å deep: 853.55"], "structure": {"about": "In Å, with z along the outward normal. The atoms with lines are numbered, and the rest of the species and the slab's nearest atoms follow.", "cell_ang": [[10.179, 0.0, 0.0], [0.0, 11.095, 0.0], [0.0, 0.0, 20.0]], "atoms": ["Zn1 0.00 0.00 0.00", "C2 3.37 0.13 0.78", "C3 0.54 -1.53 1.25", "Ni4 1.06 -2.02 -0.91", "Si5 0.21 2.19 -0.87", "Ni6 1.19 0.51 -2.43", "Si7 2.81 -0.51 -0.91", "H -0.40 -1.96 1.61", "H 0.99 -0.90 2.02", "H 1.25 -2.36 1.11", "H 3.16 -0.60 1.56", "H 4.46 0.29 0.76", "H 2.89 1.08 1.04", "Si 1.99 -2.92 -2.74", "Ni -1.47 3.68 -1.07", "Si -0.40 -1.18 -2.54", "Si 0.26 1.62 -4.28", "Si 2.01 2.71 -2.52", "Si 0.32 -4.26 -1.18", "Ni 1.08 4.41 -1.19", "Ni 3.65 -2.75 -1.24", "Ni 3.70 1.13 -2.53", "Si 4.61 -1.07 -2.52", "Si 2.77 0.00 -4.30", "Ni -1.33 1.08 -2.54", "Si -2.31 -0.49 -1.01", "Ni -1.46 -2.77 -1.21", "Ni 1.10 -1.52 -4.36", "Si 5.31 2.24 -1.24", "Si -0.49 4.57 -2.81", "Ni -4.01 -1.94 -1.16", "Ni 3.58 3.62 -1.19", "Si -2.88 2.73 -2.54"]}, "run_times": ["the ground state of a slab in VASP, in PBEsol and then RPBE and then r²SCAN (89 atoms): 2,709 s on 16 vCPUs (AMD EPYC).", "a core hole of a slab in VASP, in PBEsol and then RPBE and then r²SCAN, 7 runs (89 atoms): 1,306 to 1,644 s each on 16 vCPUs (AMD EPYC, Intel Xeon)."]}